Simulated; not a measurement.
{"property": "core-level binding energies and their shifts (XPS)", "surface": "amorphous Al₂O₃ with 7.2 OH per nm²", "species": "ZrCl4 (zirconium tetrachloride), adsorbed whole. Its Zr is bonded to 3 O of the surface; 1 of its Cl is bonded to 1 Al of the surface. It accepts 1 hydrogen bond. Within the slab 1 O–H bond opened and 1 O–H bond formed.", "structure_from": "r²SCAN+rVV10 in our DFT code relaxed it, after a search with a learned potential. It's the lowest structure found in which the adsorbate stays whole, and its reactions, which may lead lower, weren't searched for. In that functional it lies at -2.61 eV from the clean slab and the free adsorbate.", "series": ["Core levels after adsorption of compounds of Zr on amorphous Al₂O₃ with 7.2 OH per nm², changing the ligands", "Core levels after adsorption of the compounds MCl4 on amorphous Al₂O₃ with 7.2 OH per nm², changing the central atom M", "Core levels after adsorption of ZrCl4 on hydroxylated amorphous oxides, changing the oxide", "Core levels after adsorption of ZrCl4 on hydroxylated Al₂O₃, changing its form and face", "Core levels after adsorption of ZrCl4 on amorphous Al₂O₃, changing how the surface is ended"], "slab": "The slab was cut from a glass that the learned potential PET-MAD-S 1.6 quenched from the melt, and that r²SCAN+rVV10 relaxed to zero stress. Its lower part is held, and carries three split water molecules. That potential placed the water, and annealed the slab, and r²SCAN+rVV10 then chose among several forms. Here its cell has 36 Al, 61 O, 14 H, Zr and 4 Cl in all, on 1.11 nm², which makes 0.90 of the added species per nm². This is one patch of 1.1 nm² of one glass, whose sites differ from each other and from other patches'. The clean face is metastable, as a rearranged form of a slab of 111 atoms lies about 1.0 eV lower in r²SCAN+rVV10.", "definition": "A binding energy is the energy that takes one electron out of that atom's core shell, with the other electrons relaxed and the nuclei held, as in the main line of an X-ray photoelectron spectrum (XPS). It counts from the clean face's vacuum level, with the substrate's own lines held where they are on the clean face, as spectra are aligned in practice. A measured spectrum counts from the sample's Fermi level, and so lies several eV lower, so it's the distances between the lines here, the substrate's included, that compare with one. A shift is this line less the other, so that a positive one is a higher binding energy. Its initial-state part is the change in the depth of the shell's Kohn–Sham level without a hole, and its final-state part is the rest, which is negative where the hole is better screened. Satellites, multiplets and vibrations are left out.", "method": "Plane-wave PAW DFT in VASP 6.6.1, in r²SCAN, HSE06 and PBEsol, all on that one structure, with a cutoff of 450 eV, real-space projectors, Gaussian smearing of 0.05 eV, the Γ point, and the Coulomb kernel cut off across the vacuum. The PAW files are Al_GW, O, H, Zr_sv and Cl_GW. Each energy is the difference of two self-consistent total energies, with and without the hole (ΔSCF). The hole is spherical and has no spin, and the rest of the core is frozen. The runs have no spin. The electron leaves the slab. Our own classical correction turns the thin slab, with a hole in every cell, into a thick solid with one hole. It treats the hole as a charge in a layered dielectric (after Komsa and Pasquarello, Phys. Rev. Lett. 110, 095505, 2013), whose permittivity is the slab's own answer to a field in r²SCAN. With a hole the bands' fillings are held, with few or no empty bands, so VASP's warnings of too few bands and of their order are expected. The energy is minimised until a step gains under 3 meV, or for at most 16 steps (twice, if those still gain over 30), in PBEsol from the ground state's orbitals, and then in each other functional from the last one's. That aims at the state which grows out of the ground state, though where the hole pulls an empty level down, electrons can drift into it. Charges are Bader's, from critic2, and count the hole's own. They're only a rough guide to a shift, since a hole makes its atom's basin swell, and the border between two atoms of one element moves easily. So a species' gain of Bader electrons overstates what the hole draws from the slab, most of all where its atom is bonded to the surface. A bond here is a distance within about 0.4 Å of the sum of two covalent radii.", "scale": "The calculation gives only differences, so each functional is made to match one measured line of each element, which no shift depends on: Zr 3d5/2 at 178.8 eV from the Fermi level in zirconium (as given by the X-Ray Data Booklet), with HSE06 made to match r²SCAN on ZrCl4 gas instead; Cl 2p3/2 at 207.39 eV in HCl gas (as given by Beach, 1985); O 1s at 539.9 eV in H2O gas (as given by Ozaki et al., 2016); Al 2p3/2 at 72.7 eV from the Fermi level in aluminium (as given by Preobrajenski et al., 2021), with HSE06 made to match r²SCAN on AlCl3 gas instead. ", "known_errors": "Our lab check was on OH, water and small molecules on oxides, half of them on TiO₂. r²SCAN missed 14 measured shifts between two lines of one element in one sample by 0.30 eV on average, or 11% of their mean size (HSE06 by 0.31 eV and PBEsol by 0.29 eV), and by 1.1 at most, and had the right sign in 14 of the 14 of 0.2 eV or more. It missed 4 distances between lines of unlike elements by 0.34 eV on average, or 0.16% (HSE06 by 0.26 eV and PBEsol by 0.53 eV), and by 0.5 at most. That met our own marks. It had no case like this one, with such a species on this sort of substrate, so these values' errors may be larger. A transition metal's own line in a compound is less sure: r²SCAN missed 6 measured shifts of Ti, Cr, Fe and Co between gases by 0.45 eV on average, or 18% (HSE06 by 0.30 eV). The scale of Zr and Al is set in a metallic crystal, and carries over to other materials less well. On such scales r²SCAN's binding energies of gases were off from measurements by -0.1 to +0.1 eV for Sn, -1.2 to -0.3 eV for Ti, -1.1 to -0.3 eV for Cr, +0.3 to +0.4 eV for Fe and +0.2 to +0.9 eV for Co (at most 0.3%), and no other element was tested. A distance between such a line and another element's has that error too, and shifts between like compounds should be surer. On the molecules by which we chose the PAW files, r²SCAN's shifts differed on average from those of all-electron PySCF, whose whole core relaxes, by 0.05 eV for Zr (2%; 4 molecules; 0.05 eV in the final-state part alone), 0.09 eV for Cl (3%; 7 molecules; 0.03 eV in the final-state part alone), 0.03 eV for O (2%; 8 molecules; 0.05 eV in the final-state part alone) and 0.15 eV for Al (6%; 6 molecules; 0.09 eV in the final-state part alone). In tests on a few insulators and semiconductors, a line moved by 0.03 eV on average and 0.16 at most with the holes twice as far apart, at the same coverage (21 holes, in PBEsol); by 0.03 eV on average and 0.10 at most with a thicker slab (9 holes, in PBEsol); by 0.01 eV on average and 0.08 at most with a finer k-mesh (15 holes, in PBEsol); by 0.03 eV on average and 0.13 at most with a cutoff of 600 eV and exact projectors (9 holes, in r²SCAN). Between our thin slabs of one compound, the distance of the substrate's own lines from each other varies by up to about 0.4 eV (0.7 in SrTiO₃). No shift of a surface species from a free molecule was checked against measurements, and such a one also has the error of the face's vacuum level. The lines are for this coverage, and include the field of the species in the other cells. In three PBEsol tests outside metals, a quarter of the coverage moved a line by 0.14 to 0.37 eV, or 14 to 27% of the species' change to the vacuum level. A line also depends on its structure: bonds 0.02 Å shorter moved one molecule's Hf 4f by 0.22 eV.", "not_calculated": "The lines of 2 further sorts of atom in or beside the species.", "substrate": {"about": "Its own lines are of a hole on one atom near the clean slab's middle, which is only 5 Å under its outermost atoms, moved by their initial-state shifts to the mean of that element's atoms there.", "binding_energy_eV": {"Al 2p3/2": {"r²SCAN": 79.2, "HSE06": 79.16, "PBEsol": 78.93}, "O 1s": {"r²SCAN": 536.03, "HSE06": 535.99, "PBEsol": 536.04}}, "standard_deviation_of_those_atoms'_levels_in_r²SCAN_eV": {"Al": 0.38, "O": 0.44}, "electronic_permittivity_in_the_slab's_middle_in_r²SCAN": 2.8, "change_of_the_vacuum_level_from_the_clean_face's_in_r²SCAN_eV": 1.42}, "lines": [{"line": "Zr 3d5/2", "atom": "Zr1", "which_is": "Zr in ZrCl4, bonded to 4 Cl, and to 3 O of the surface", "atoms_like_it_with_itself": 1, "bond_lengths_ang": {"Cl": [2.38, 2.47, 2.47, 2.63], "surface O": [2.23, 2.37, 2.38]}, "height_over_the_clean_face's_outermost_heavy_atom_ang": 0.2, "binding_energy_eV": {"r²SCAN": 187.45, "HSE06": 187.49, "PBEsol": 186.99}, "shifts": [{"from": "free ZrCl4's Zr bonded to 4 Cl", "eV": {"r²SCAN": -1.9, "HSE06": -1.86, "PBEsol": -1.96}, "initial-state_part_in_r²SCAN_eV": -0.89, "final-state_part_in_r²SCAN_eV": -1.01}], "in_r²SCAN": {"bader_charge_without_and_with_the_hole_e": [2.51, 2.44], "species'_gain_of_bader_electrons_with_the_hole": 0.34, "correction_for_the_hole's_images_already_included_eV": 3.05}}, {"line": "Cl 2p3/2", "atom": "Cl2", "which_is": "Cl in ZrCl4, bonded to Zr, and to Al of the surface", "atoms_like_it_with_itself": 1, "bond_lengths_ang": {"Zr": [2.63], "surface Al": [2.35]}, "height_over_the_clean_face's_outermost_heavy_atom_ang": 0.3, "binding_energy_eV": {"r²SCAN": 203.65, "HSE06": 203.67, "PBEsol": 203.65}, "shifts": [{"from": "free ZrCl4's Cl bonded to Zr", "eV": {"r²SCAN": -2.35, "HSE06": -2.36, "PBEsol": -2.36}, "initial-state_part_in_r²SCAN_eV": -1.6, "final-state_part_in_r²SCAN_eV": -0.75}], "in_r²SCAN": {"bader_charge_without_and_with_the_hole_e": [-0.74, 0.01], "species'_gain_of_bader_electrons_with_the_hole": 0.15, "correction_for_the_hole's_images_already_included_eV": 2.99}}, {"line": "Cl 2p3/2", "atom": "Cl3", "which_is": "Cl in ZrCl4, bonded to Zr", "atoms_like_it_with_itself": 3, "bond_lengths_ang": {"Zr": [2.38]}, "height_over_the_clean_face's_outermost_heavy_atom_ang": 2.4, "binding_energy_eV": {"r²SCAN": 203.05, "HSE06": 203.06, "PBEsol": 203.1}, "shifts": [{"from": "free ZrCl4's Cl bonded to Zr", "eV": {"r²SCAN": -2.95, "HSE06": -2.96, "PBEsol": -2.91}, "initial-state_part_in_r²SCAN_eV": -2.06, "final-state_part_in_r²SCAN_eV": -0.89}], "in_r²SCAN": {"bader_charge_without_and_with_the_hole_e": [-0.6, 0.08], "species'_gain_of_bader_electrons_with_the_hole": 0.19, "range_of_the_like_atoms'_initial-state_shifts_from_this_one_eV": [-0.29, 0.21], "correction_for_the_hole's_images_already_included_eV": 3.21}}, {"line": "O 1s", "atom": "O4", "which_is": "surface O bonded to H and 2 Al, and to Zr of the species", "atoms_like_it_with_itself": 1, "bond_lengths_ang": {"H": [1.0], "Al": [1.87, 1.92], "species Zr": [2.37]}, "hydrogen_bonds": ["donated to O, 1.74 Å from the H"], "height_over_the_clean_face's_outermost_heavy_atom_ang": -1.3, "binding_energy_eV": {"r²SCAN": 537.31, "HSE06": 537.31, "PBEsol": 537.27}, "shifts": [{"from": "the substrate's own line", "eV": {"r²SCAN": 1.28, "HSE06": 1.32, "PBEsol": 1.22}, "initial-state_part_in_r²SCAN_eV": 1.09, "final-state_part_in_r²SCAN_eV": 0.19}], "in_r²SCAN": {"bader_charge_without_and_with_the_hole_e": [-1.53, -0.98], "correction_for_the_hole's_images_already_included_eV": 2.88}}, {"line": "Al 2p3/2", "atom": "Al5", "which_is": "surface Al bonded to 5 O, and to Cl of the species", "atoms_like_it_with_itself": 1, "bond_lengths_ang": {"O": [1.84, 1.86, 1.89, 1.92, 2.09], "species Cl": [2.35]}, "height_over_the_clean_face's_outermost_heavy_atom_ang": -2.0, "binding_energy_eV": {"r²SCAN": 79.78, "HSE06": 79.75, "PBEsol": 79.46}, "shifts": [{"from": "the substrate's own line", "eV": {"r²SCAN": 0.59, "HSE06": 0.59, "PBEsol": 0.53}, "initial-state_part_in_r²SCAN_eV": 0.66, "final-state_part_in_r²SCAN_eV": -0.07}], "in_r²SCAN": {"bader_charge_without_and_with_the_hole_e": [2.5, 2.9], "correction_for_the_hole's_images_already_included_eV": 2.82}}, {"line": "O 1s", "atom": "O6", "which_is": "surface O bonded to H and 2 Al", "atoms_like_it_with_itself": 1, "bond_lengths_ang": {"H": [0.99], "Al": [1.79, 1.79]}, "hydrogen_bonds": ["donated to O, 1.76 Å from the H"], "height_over_the_clean_face's_outermost_heavy_atom_ang": -2.6, "binding_energy_eV": {"r²SCAN": 537.88, "HSE06": 537.87, "PBEsol": 537.78}, "shifts": [{"from": "the substrate's own line", "eV": {"r²SCAN": 1.85, "HSE06": 1.88, "PBEsol": 1.74}, "initial-state_part_in_r²SCAN_eV": 1.26, "final-state_part_in_r²SCAN_eV": 0.59}], "in_r²SCAN": {"bader_charge_without_and_with_the_hole_e": [-1.54, -0.91], "correction_for_the_hole's_images_already_included_eV": 2.75}}, {"line": "O 1s", "atom": "O7", "which_is": "surface O bonded to 3 Al, and to Zr of the species", "atoms_like_it_with_itself": 1, "bond_lengths_ang": {"Al": [1.85, 1.86, 1.96], "species Zr": [2.38]}, "height_over_the_clean_face's_outermost_heavy_atom_ang": -1.8, "binding_energy_eV": {"r²SCAN": 535.93, "HSE06": 535.92, "PBEsol": 535.99}, "shifts": [{"from": "the substrate's own line", "eV": {"r²SCAN": -0.11, "HSE06": -0.07, "PBEsol": -0.06}, "initial-state_part_in_r²SCAN_eV": 0.13, "final-state_part_in_r²SCAN_eV": -0.24}], "in_r²SCAN": {"bader_charge_without_and_with_the_hole_e": [-1.6, -0.94], "correction_for_the_hole's_images_already_included_eV": 2.84}}], "agreement_of_the_functionals": {"shifts_whose_sign_they_agree_on": 6, "shifts_whose_sign_they_disagree_on": 0, "other_shifts_within_0.1_eV_of_zero_in_one_or_more": 1, "their_mean_span": "0.07 eV, or 5% of the shifts' mean size"}, "clean_face's_top_atoms'_binding_energies_in_r²SCAN_eV": ["O bonded to H and 2 Al, 1.3 Å deep: 537.32", "O bonded to H and 2 Al, 2.4 Å deep: 537.54", "Al bonded to 5 O, 1.4 Å deep: 79.40", "Al bonded to 5 O, 3.2 Å deep: 79.84", "O bonded to H and Al, 0.0 Å deep: 536.31", "O bonded to H and Al, 0.5 Å deep: 537.19", "O bonded to H and 3 Al, 2.9 Å deep: 537.35", "Al bonded to 6 O, 2.8 Å deep: 79.67", "O bonded to 3 Al, 2.8 Å deep: 535.97", "O bonded to 3 Al, 2.8 Å deep: 536.76", "Al bonded to 4 O, 3.0 Å deep: 79.31", "O bonded to 2 Al, 2.5 Å deep: 535.84"], "structure": {"about": "In Å, with z along the outward normal. The atoms with lines are numbered, and the rest of the species and the slab's nearest atoms follow.", "cell_ang": [[10.363, 0.0, 0.0], [-0.074, 10.699, 0.0], [0.0, 0.0, 24.0]], "atoms": ["Zr1 0.00 0.00 0.00", "Cl2 -2.61 0.32 0.09", "Cl3 -0.21 -0.91 2.19", "O4 -0.70 1.62 -1.59", "Al5 -2.15 0.53 -2.20", "O6 3.30 -1.43 -2.80", "O7 -0.96 -0.88 -2.00", "Cl 2.45 0.16 -0.32", "Cl 0.32 2.17 1.12", "H 2.39 -1.80 -2.64", "H -0.97 2.49 -1.16", "Al 4.22 -2.59 -3.79", "Al 2.92 0.29 -3.15", "O -3.65 -0.42 -2.67", "Al -0.47 -2.66 -1.83", "Al 0.27 1.88 -3.17", "O -3.19 2.03 -2.70", "Al -0.08 -0.80 -3.75", "O -1.11 0.78 -4.00", "O 0.38 -2.17 -0.34", "H -0.87 4.13 0.10", "O 0.79 -2.26 -3.17", "H 0.59 -2.67 0.45", "Al -4.54 1.03 -3.22", "H 1.55 3.01 -1.46", "O 2.97 -3.69 -4.22", "O 1.19 0.34 -3.07", "O -1.95 -2.01 -4.24", "O -0.86 3.46 -3.59", "O -1.32 4.14 -0.75", "O 5.23 -1.56 -4.79", "O 1.68 2.84 -2.41", "O 3.16 0.52 -4.92"]}, "run_times": ["the ground state of a slab in VASP, in PBEsol and then r²SCAN and then HSE06, with its answer to a field (116 atoms): 1,020 s on 16 vCPUs (AMD EPYC).", "a core hole of a slab in VASP, in PBEsol and then r²SCAN and then HSE06, 7 runs (116 atoms): 385 to 635 s each on 16 vCPUs (AMD EPYC, Intel Xeon)."]}